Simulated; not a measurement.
{"formula": "Au3InTiTe4", "space_group": "P-43m", "property": "Pockels effect", "method": {"name": "r²SCAN perturbation theory for χ⁽²⁾, the Raman tensors and the Born charges, and r²SCAN+rVV10 finite displacements for the vibrations at Γ, in a clamped cell at 0 K and at low optical frequency", "program": "The DFT code, with our own scripts for combining those by Veithen, Gonze and Ghosez's formula", "known_error": "In our tests on three crystals whose gaps in r²SCAN are under 1.5 eV, CdSe's r was 0.9 times the measured one, GaAs's 1.4 times, and CuCl's had the wrong sign."}, "notes": ["r is in Voigt's notation, with x, y and z along a, b and c. Symmetry gives the entries that aren't listed, and all change sign in the inverted crystal.", "Each largest value is over all polarisations of the light and directions of the field. The field's sense, which isn't given, is the one that makes r positive, and its parts' signs follow that.", "A field E changes the refractive index n by −n³rE/2.", "A direction in square brackets is a lattice vector's.", "The values leave out spin–orbit coupling.", "The remaining notes are on the crystal's structure and ground state.", "Without spin–orbit coupling, a narrow gap in r²SCAN+rVV10 of a compound of Sb, Te, Hg or Tl can be too wide as well as too narrow."], "caution": "The crystal's structure or ground state is in some doubt; see the notes after the results.", "values": {"largest_r_pm_per_V": 1.08, "largest_n3r_pm_per_V": 48.9, "largest_n3r_over_the_permittivity_along_the_field_pm_per_V": 3.17, "of_the_largest_r": {"light_polarised": "along [111]", "field": "along [111]", "electrons_part_pm_per_V": 4.12, "ions_part_pm_per_V": -3.04, "clamped_permittivity_along_the_field": 15.4, "vibrations_that_give_most": [{"frequency_cm-1": 103, "part_pm_per_V": -2.01, "kinetic_energy": "45% on Te, 28% on In and 23% on Au"}, {"frequency_cm-1": 133, "part_pm_per_V": -0.67, "kinetic_energy": "63% on Te and 21% on In"}]}, "r_pm_per_V": {"r41": 0.93}, "electrons_parts_pm_per_V": {"r41": 3.56}, "ions_parts_pm_per_V": {"r41": -2.63}, "refractive_index": 3.569}, "structure": {"cell": {"a": 6.53}, "sites": [["Au", "3c", 0, 0.5, 0.5], ["In", "1a", 0, 0, 0], ["Ti", "1b", 0.5, 0.5, 0.5], ["Te", "4e", 0.2669, 0.2669, 0.2669]], "relaxed_in": "r²SCAN+rVV10", "starting_structure": "a calculated one from the Open Quantum Materials Database"}, "ground_state": {"method": "r²SCAN+rVV10", "program": "dft", "energy_above_hull_meV_per_atom": 205, "magnetic_order": "none"}, "notes_on_the_results": {"notes": ["The electrons' response keeps r²SCAN's own gap, which is about 1.2 eV on its k-mesh, though a mesh can miss the band edges. The cell is clamped, as above its acoustic resonances, so the part that a piezoelectric strain adds is left out.", "The product n³r is largest for about the same light and field as r.", "The ratio of n³r to the clamped permittivity along the field is largest for about the same light and field as r.", "The remaining notes are on the crystal's structure and ground state.", "In a separate calculation of its elastic constants at 0 K, a strain lowered the structure's energy, so it came out mechanically unstable. These values are for it undistorted."]}, "run_times": {"this_property": ["r²SCAN DFPT Raman tensors and χ⁽²⁾ with their ground state (9 atoms, 4×4×4 k-mesh, further k-points of its own for the field's response): 4.5 min on 16 vCPUs (Intel Xeon).", "r²SCAN+rVV10 finite-difference Γ-point phonons with their ground state (9 atoms, 5×5×5 k-mesh): 64 s on 16 vCPUs (Intel Xeon).", "r²SCAN DFPT permittivity and Born charges with their ground state (9 atoms, 5×5×5 k-mesh, further k-points of its own for the field's response): 16 s on 16 vCPUs (Intel Xeon).", "Together these used 94 vCPU-minutes."]}}